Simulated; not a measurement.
{"material": "Rh on InP(110)", "family": "semiconductors under one contact", "design": {"semiconductor": "InP", "face": "(110)", "contact": "Rh"}, "name": "Rh on InP(110)", "semiconductor": "InP", "semiconductor_face": "(110)", "contact": "Rh", "contact_structure": "fcc", "contact_space_group": "Fm-3m", "spin": "none, so any magnetic order is left out", "terminating_element": null, "segregated_element": null, "method": "Periodic cells of alternating semiconductor and contact, each with two interfaces and its own orientation of the contact, which takes the strain. The learned potential PET-MAD chose each cell's endings and arrangement. Our DFT code then relaxed all but the semiconductor's middle in r²SCAN (PAW, 480 eV). A barrier joins r²SCAN's Fermi level to the bulk's HSE06 band edges through the electrostatic potential in that middle, with spin–orbit coupling in the valence edge. It and the interface energy are means of the cell's two interfaces. The interface energy is against the bulk semiconductor and the strained contact, whose strain energy is the learned potential's, at the chemical potentials given, which are in the middle of any range that is left free, and against the pure element for any added atoms. That with no reservoir has each cell at the potentials that favour it least, of those that the two crystals allow. A relaxation has settled once its forces are under 0.12 eV/Å and the next step promises under 0.03 eV, or once they are under 0.35 eV/Å and two steps have gained under 0.03 eV.", "check_against_measurements": {"summary": "The calculated electron barriers were compared with 84 published values, for cleanly laid metals and a few silicides on 16 semiconductors, and their difference between two semiconductors under one contact was 0.42 eV off (root mean square), or 0.38 eV without two partly finished cases. Diamond, SiC, GaN and ZnO were then set aside, as their barriers had been 0.6 to 1.2 eV off in separate checks of changing the contact, and on the other eleven it was 0.30 eV off, against 0.58 eV for predicting none, with barriers that were 0.16 eV too low on average, and nearly 0.4 eV on ZnS, ZnTe and CdTe. The difference between two contacts on one III–V crystal was worse than predicting none, and so was that between two nitrides or other such compounds on Si or Ge. On Ge, counting a later comparison, six of the seven contacts that were calculated under 0.35 eV measure 0.49 to 0.60. The ordered alloys, InAs, GaSb, AlSb, AlP, BP, BAs, BeTe, CdSe, the polar faces of CdS, compound contacts on any of these but Si and Ge, hole barriers, interface energies and the effect of changing the face are unchecked.", "properties": {"electron barrier": {"bar": "missed, with an error in a change of 0.42 eV, against a bar of 0.40 and 1.50 for predicting no change, once two partly finished cases are counted", "least_change_taken_as_resolved": "0.45 eV"}}, "failed": {"a barrier's change between two contacts on one III–V crystal": "an error in a change of 0.22 eV, against a bar of 0.40 and 0.17 for predicting no change", "a barrier's change between two nitrides or other such compounds on Si or Ge": "an error in a change of 0.36 eV, against a bar of 0.40 and 0.26 for predicting no change"}}, "notes": ["every interface is clean and at 0 K; the search lets the outer 3 to 4 Å of each crystal mix, which for a reactive metal can take up most or all of the contact, as that may be only 11 Å thick", "the search is short and can miss the lowest arrangement, and the barriers have no image lowering or band bending", "the k-mesh is shifted to leave out the zone's centre, so states at a band's very edge aren't sampled; a negative barrier means that the Fermi level lies in the band, and its size is rough", "VASP supplied the band edges' small steps from the k-mesh to the true extrema, and the spin–orbit shift"], "caution": "Some of these results are doubtful; see the notes after them.", "electron_barrier_eV": 0.36, "hole_barrier_eV": 0.98, "hse06_band_gap_eV": 1.34, "interface_energy_J_per_m2": -1.24, "interface_energy_with_no_reservoir_J_per_m2": -1.13, "values_are": "means over the cells", "cells_without_a_result": 0, "barrier_standard_error_eV": 0.07, "barrier_standard_error_is": "from the 0.14 eV by which such a contact's cells usually scatter", "chemical_potentials_against_the_elements_eV": {"In": -0.38, "P": -0.38, "Rh": 0.0}, "cells": [{"contact_face": "(110)", "contact_strains_percent": [-4.9, -4.9], "area_angstrom2": 73.9, "formula": "In37P42Rh70", "electron_barrier_eV": 0.36, "hole_barrier_eV": 0.98, "interface_energy_J_per_m2": -1.98, "depth_of_the_deepest_atom_whose_bonding_differs_from_the_bulks_angstrom": 4.3, "k_mesh": [4, 4, 1], "largest_force_eV_per_angstrom": 0.149, "relaxation_settled": true, "thickest_mixed_layer_angstrom": 6.8, "contact_atoms": 70, "contact_atoms_over_3.6_angstrom_from_the_semiconductors": 8, "structure_from_the_learned_potential": {"lattice_angstrom": [[4.174, 5.904, 0.0], [-8.349, 5.904, 0.0], [1.432, 2.81, 37.792]], "species": ["Rh", "Rh", "Rh", "Rh", "Rh", "Rh", "Rh", "Rh", "P", "Rh", "P", "Rh", "Rh", "P", "Rh", "Rh", "P", "Rh", "Rh", "Rh", "P", "Rh", "Rh", "P", "P", "P", "Rh", "In", "Rh", "Rh", "Rh", "Rh", "Rh", "In", "In", "In", "P", "In", "P", "P", "In", "In", "In", "In", "P", "P", "P", "In", "In", "In", "P", "P", "P", "In", "In", "In", "P", "P", "P", "In", "In", "In", "P", "P", "P", "In", "In", "In", "P", "P", "P", "In", "In", "In", "P", "P", "P", "In", "In", "P", "P", "P", "In", "In", "P", "P", "In", "In", "P", "In", "In", "Rh", "Rh", "P", "Rh", "Rh", "In", "Rh", "In", "In", "Rh", "Rh", "P", "Rh", "P", "Rh", "Rh", "Rh", "P", "P", "Rh", "P", "Rh", "Rh", "Rh", "Rh", "Rh", "In", "P", "Rh", "Rh", "In", "Rh", "Rh", "Rh", "Rh", "Rh", "Rh", "Rh", "Rh", "Rh", "Rh", "Rh", "Rh", "Rh", "Rh", "Rh", "Rh", "Rh", "Rh", "Rh", "Rh", "Rh", "Rh", "Rh", "Rh", "Rh", "Rh", "Rh"], "cartesian_positions_angstrom": [[-4.587, 6.431, -14.65], [-2.34, 9.571, -14.735], [1.967, 6.769, -14.646], [-2.453, 4.967, -14.664], [-4.439, 11.057, -14.64], [-6.746, 7.934, -14.586], [-0.245, 8.093, -14.672], [-0.704, 3.161, -14.231], [1.871, 4.23, -13.784], [0.014, 5.639, -13.259], [-2.662, 2.596, -13.242], [-2.419, 7.175, -12.992], [-4.393, 4.199, -12.738], [-4.582, 6.537, -12.389], [-4.713, 8.797, -12.847], [-6.791, 5.946, -12.693], [-2.556, 9.528, -12.486], [2.71, 5.701, -12.125], [0.89, 3.108, -11.969], [-1.719, 4.154, -11.741], [-0.991, 6.381, -11.3], [1.032, 7.659, -11.183], [-1.49, 8.551, -10.733], [0.286, 1.055, -11.12], [2.37, 4.097, -10.426], [-3.62, 3.947, -10.466], [-3.716, 10.341, -10.601], [-4.128, 7.851, -9.927], [0.422, 5.14, -9.949], [-5.201, 5.551, -10.316], [-2.373, 5.72, -9.43], [2.904, 6.392, -9.501], [1.464, 2.209, -9.481], [-1.168, 3.193, -9.128], [-2.205, 9.783, -8.443], [-0.049, 5.85, -7.423], [2.056, 7.368, -7.393], [-4.302, 5.858, -7.363], [-2.137, 7.388, -7.401], [-6.264, 7.501, -7.306], [0.083, 0.06, -7.221], [-2.087, 8.855, -5.218], [-6.262, 8.855, -5.218], [-2.087, 2.952, -5.218], [-4.174, 4.428, -5.218], [-4.174, 10.331, -5.218], [0.0, 4.428, -5.218], [-4.174, 5.904, -3.131], [-4.174, 11.807, -3.131], [0.0, 5.904, -3.131], [-2.087, 7.38, -3.131], [-6.262, 7.38, -3.131], [2.087, 7.38, -3.131], [-2.087, 8.855, -1.044], [-6.262, 8.855, -1.044], [-2.087, 2.952, -1.044], [-4.174, 4.428, -1.044], [-4.174, 10.331, -1.044], [0.0, 4.428, -1.044], [-4.174, 5.904, 1.044], [-8.349, 5.904, 1.044], [0.0, 5.904, 1.044], [-2.087, 7.38, 1.044], [-6.262, 7.38, 1.044], [2.087, 7.38, 1.044], [-2.087, 8.855, 3.131], [-6.262, 8.855, 3.131], [-2.087, 2.952, 3.131], [-4.174, 4.428, 3.131], [-4.174, 10.331, 3.131], [0.0, 4.428, 3.131], [-4.174, 5.904, 5.218], [-8.349, 5.904, 5.218], [0.0, 5.904, 5.218], [-2.087, 7.38, 5.218], [-6.262, 7.38, 5.218], [2.087, 7.38, 5.218], [2.11, 3.047, 7.183], [-2.135, 8.934, 7.217], [-0.041, 4.377, 7.247], [-4.148, 4.399, 7.35], [-4.18, 10.445, 7.376], [-2.106, 2.838, 7.511], [0.174, 6.053, 9.123], [-6.204, 7.376, 9.146], [-2.014, 7.315, 9.255], [-4.252, 5.761, 9.52], [-8.275, 5.914, 9.635], [-1.836, 1.911, 10.14], [-1.89, 9.266, 10.819], [-5.713, 9.237, 10.749], [1.867, 5.764, 11.096], [-2.324, 6.108, 11.381], [-0.31, 5.39, 11.868], [-5.082, 5.478, 12.085], [-3.82, 10.66, 12.152], [-3.173, 3.627, 12.182], [-1.128, 1.893, 12.502], [-6.964, 7.287, 12.543], [-3.857, 7.856, 12.849], [0.866, 3.973, 13.168], [-1.512, 8.979, 13.497], [2.634, 5.576, 13.376], [0.585, 6.906, 13.258], [-6.847, 4.906, 14.226], [-1.557, 5.325, 14.048], [-5.443, 6.718, 14.689], [-4.781, 9.941, 14.767], [-0.876, 3.126, 14.475], [-0.662, 7.445, 15.062], [-1.347, 0.983, 15.196], [-3.603, 5.404, 15.059], [-3.161, 3.162, 15.054], [-2.888, 7.482, 15.465], [-5.427, 4.303, 15.978], [0.505, 5.648, 15.96], [-7.525, 6.027, 16.243], [1.635, 2.773, 16.246], [1.1, 6.544, 17.926], [-1.0, 3.58, 16.685], [2.831, 5.126, 17.465], [-3.388, 9.29, 17.29], [-0.856, 7.839, 17.286], [-5.174, 6.656, 17.396], [-3.045, 5.151, 17.242], [-3.032, 7.097, 18.926], [-5.111, 4.232, 18.666], [-5.26, 8.636, 19.005], [-7.236, 5.726, 18.788], [0.854, 3.834, 18.654], [-0.572, 1.613, 18.259], [-0.943, 5.608, 18.756], [-2.863, 2.84, 18.486], [-5.201, 6.33, 20.237], [-3.003, 9.45, 20.175], [1.03, 1.9, 20.382], [3.247, 5.044, 20.196], [-1.074, 3.349, 20.306], [1.183, 6.515, 20.214], [-3.149, 4.817, 20.331], [-0.87, 8.021, 20.183], [-7.271, 5.626, 21.818], [-5.131, 8.66, 21.598], [-1.03, 1.211, 21.766], [1.143, 4.242, 21.518], [-3.092, 2.695, 21.861], [-0.948, 5.714, 21.453], [-5.202, 4.144, 21.834], [-3.031, 7.179, 21.572]]}, "structure_relaxed_in_r2scan": {"lattice_angstrom": [[4.174, 5.904, 0.0], [-8.349, 5.904, 0.0], [1.509, 2.818, 37.816]], "species": ["Rh", "Rh", "Rh", "Rh", "Rh", "Rh", "Rh", "Rh", "P", "Rh", "P", "Rh", "Rh", "P", "Rh", "Rh", "P", "Rh", "Rh", "Rh", "P", "Rh", "Rh", "P", "P", "P", "Rh", "In", "Rh", "Rh", "Rh", "Rh", "Rh", "In", "In", "In", "P", "In", "P", "P", "In", "In", "In", "In", "P", "P", "P", "In", "In", "In", "P", "P", "P", "In", "In", "In", "P", "P", "P", "In", "In", "In", "P", "P", "P", "In", "In", "In", "P", "P", "P", "In", "In", "In", "P", "P", "P", "In", "In", "P", "P", "P", "In", "In", "P", "P", "In", "In", "P", "In", "In", "Rh", "Rh", "P", "Rh", "Rh", "In", "Rh", "In", "In", "Rh", "Rh", "P", "Rh", "P", "Rh", "Rh", "Rh", "P", "P", "Rh", "P", "Rh", "Rh", "Rh", "Rh", "Rh", "In", "P", "Rh", "Rh", "In", "Rh", "Rh", "Rh", "Rh", "Rh", "Rh", "Rh", "Rh", "Rh", "Rh", "Rh", "Rh", "Rh", "Rh", "Rh", "Rh", "Rh", "Rh", "Rh", "Rh", "Rh", "Rh", "Rh", "Rh", "Rh", "Rh", "Rh"], "cartesian_positions_angstrom": [[-4.638, 6.429, -14.656], [-2.375, 9.561, -14.751], [1.892, 6.708, -14.694], [-2.496, 4.942, -14.636], [-4.458, 11.091, -14.64], [-6.847, 7.909, -14.564], [-0.266, 8.116, -14.669], [-0.808, 3.096, -14.145], [1.855, 4.247, -13.816], [-0.1, 5.624, -13.324], [-2.733, 2.469, -13.192], [-2.444, 7.191, -13.086], [-4.419, 4.184, -12.702], [-4.572, 6.512, -12.419], [-4.73, 8.761, -12.918], [-6.773, 5.885, -12.723], [-2.595, 9.507, -12.511], [2.612, 5.75, -12.134], [0.873, 3.107, -12.006], [-1.777, 4.148, -11.746], [-1.029, 6.374, -11.347], [0.982, 7.684, -11.083], [-1.572, 8.523, -10.76], [0.295, 1.012, -11.161], [2.301, 4.11, -10.422], [-3.674, 3.965, -10.436], [-3.806, 10.349, -10.671], [-4.154, 7.832, -9.924], [0.379, 5.165, -9.96], [-5.272, 5.533, -10.352], [-2.43, 5.673, -9.432], [2.904, 6.392, -9.482], [1.455, 2.176, -9.515], [-1.156, 3.183, -9.157], [-2.26, 9.784, -8.488], [-0.029, 5.866, -7.439], [2.074, 7.401, -7.392], [-4.288, 5.846, -7.37], [-2.133, 7.408, -7.371], [-6.237, 7.494, -7.322], [0.096, 0.057, -7.229], [-2.087, 8.855, -5.218], [-6.262, 8.855, -5.218], [-2.087, 2.952, -5.218], [-4.174, 4.428, -5.218], [-4.174, 10.331, -5.218], [0.0, 4.428, -5.218], [-4.174, 5.904, -3.131], [-4.174, 11.807, -3.131], [0.0, 5.904, -3.131], [-2.087, 7.38, -3.131], [-6.262, 7.38, -3.131], [2.087, 7.38, -3.131], [-2.087, 8.855, -1.044], [-6.262, 8.855, -1.044], [-2.087, 2.952, -1.044], [-4.174, 4.428, -1.044], [-4.174, 10.331, -1.044], [0.0, 4.428, -1.044], [-4.174, 5.904, 1.044], [-8.349, 5.904, 1.044], [0.0, 5.904, 1.044], [-2.087, 7.38, 1.044], [-6.262, 7.38, 1.044], [2.087, 7.38, 1.044], [-2.087, 8.855, 3.131], [-6.262, 8.855, 3.131], [-2.087, 2.952, 3.131], [-4.174, 4.428, 3.131], [-4.174, 10.331, 3.131], [0.0, 4.428, 3.131], [-4.174, 5.904, 5.218], [-8.349, 5.904, 5.218], [0.0, 5.904, 5.218], [-2.087, 7.38, 5.218], [-6.262, 7.38, 5.218], [2.087, 7.38, 5.218], [2.109, 3.048, 7.18], [-2.16, 8.908, 7.23], [-0.042, 4.383, 7.24], [-4.176, 4.388, 7.319], [-4.181, 10.45, 7.381], [-2.107, 2.858, 7.516], [0.234, 6.073, 9.108], [-6.181, 7.426, 9.173], [-1.963, 7.304, 9.266], [-4.277, 5.744, 9.489], [-8.18, 5.855, 9.682], [-1.644, 1.856, 10.066], [-1.907, 9.231, 10.85], [-5.764, 9.265, 10.826], [1.846, 5.816, 11.134], [-2.358, 6.051, 11.316], [-0.322, 5.455, 11.884], [-5.144, 5.486, 12.041], [-3.823, 10.625, 12.205], [-3.26, 3.669, 12.346], [-1.182, 2.007, 12.559], [-7.03, 7.311, 12.619], [-3.851, 7.792, 12.836], [0.868, 4.039, 13.231], [-1.575, 8.962, 13.528], [2.604, 5.682, 13.383], [0.549, 6.965, 13.304], [-6.827, 4.91, 14.24], [-1.579, 5.308, 14.002], [-5.43, 6.716, 14.689], [-4.81, 10.07, 14.789], [-0.83, 3.194, 14.641], [-0.684, 7.452, 15.1], [-1.336, 1.02, 15.223], [-3.586, 5.405, 15.12], [-3.114, 3.156, 15.291], [-2.914, 7.483, 15.495], [-5.414, 4.318, 15.998], [0.45, 5.575, 15.933], [-7.487, 6.056, 16.223], [1.678, 2.79, 16.347], [1.082, 6.513, 17.897], [-0.905, 3.472, 16.936], [2.862, 5.109, 17.348], [-3.349, 9.317, 17.332], [-0.851, 7.845, 17.305], [-5.131, 6.673, 17.38], [-3.029, 5.11, 17.274], [-3.032, 7.106, 18.938], [-5.086, 4.243, 18.723], [-5.23, 8.618, 19.01], [-7.17, 5.771, 18.783], [1.013, 4.059, 18.879], [-0.78, 1.416, 18.619], [-0.974, 5.592, 18.739], [-2.905, 2.836, 18.552], [-5.179, 6.338, 20.281], [-2.985, 9.463, 20.189], [1.06, 1.91, 20.361], [3.28, 5.045, 20.181], [-1.025, 3.383, 20.33], [1.202, 6.497, 20.187], [-3.098, 4.862, 20.355], [-0.871, 7.995, 20.178], [-7.256, 5.643, 21.843], [-5.094, 8.677, 21.605], [-1.019, 1.212, 21.771], [1.171, 4.26, 21.554], [-3.082, 2.695, 21.794], [-0.889, 5.747, 21.486], [-5.171, 4.149, 21.828], [-2.989, 7.198, 21.576]]}}, {"contact_face": "(100)", "contact_strains_percent": [3.2, -5.5], "area_angstrom2": 98.6, "formula": "In46P51Rh99", "electron_barrier_eV": 0.42, "hole_barrier_eV": 0.92, "interface_energy_J_per_m2": -1.16, "rough_electron_barriers_at_the_semiconductors_upper_and_lower_faces_from_the_field_in_its_middle_eV": [0.55, 0.29], "depth_of_the_deepest_atom_whose_bonding_differs_from_the_bulks_angstrom": 4.4, "k_mesh": [4, 2, 1], "largest_force_eV_per_angstrom": 0.053, "relaxation_settled": true, "thickest_mixed_layer_angstrom": 6.0, "contact_atoms": 99, "contact_atoms_over_3.6_angstrom_from_the_semiconductors": 32, "structure_from_the_learned_potential": {"lattice_angstrom": [[4.174, 5.904, 0.0], [-12.523, 5.904, 0.0], [-0.432, -0.08, 36.804]], "species": ["Rh", "Rh", "Rh", "Rh", "Rh", "Rh", "Rh", "Rh", "Rh", "Rh", "Rh", "Rh", "Rh", "Rh", "P", "P", "P", "P", "Rh", "P", "Rh", "In", "Rh", "Rh", "Rh", "Rh", "Rh", "Rh", "Rh", "Rh", "Rh", "P", "In", "P", "Rh", "In", "In", "In", "Rh", "In", "Rh", "Rh", "P", "P", "In", "P", "In", "P", "P", "In", "P", "In", "In", "In", "In", "In", "In", "P", "P", "P", "P", "In", "In", "In", "In", "P", "P", "P", "P", "In", "In", "In", "In", "P", "P", "P", "P", "In", "In", "In", "In", "P", "P", "P", "P", "In", "In", "In", "In", "P", "P", "P", "P", "In", "In", "In", "In", "P", "P", "P", "P", "In", "P", "P", "In", "P", "P", "In", "In", "In", "Rh", "In", "In", "In", "P", "In", "Rh", "P", "Rh", "Rh", "In", "Rh", "Rh", "P", "Rh", "Rh", "Rh", "Rh", "Rh", "Rh", "Rh", "Rh", "In", "P", "P", "P", "P", "Rh", "P", "P", "Rh", "Rh", "Rh", "Rh", "Rh", "Rh", "Rh", "Rh", "Rh", "Rh", "Rh", "Rh", "Rh", "P", "Rh", "Rh", "Rh", "Rh", "Rh", "Rh", "Rh", "Rh", "Rh", "Rh", "Rh", "Rh", "Rh", "Rh", "Rh", "Rh", "Rh", "Rh", "Rh", "Rh", "Rh", "Rh", "Rh", "Rh", "Rh", "Rh", "Rh", "Rh", "Rh", "Rh", "Rh", "Rh", "Rh", "Rh", "Rh", "Rh", "Rh", "Rh", "Rh", "Rh", "Rh", "Rh"], "cartesian_positions_angstrom": [[-10.142, 8.086, -14.752], [1.824, 4.674, -14.675], [-1.395, 6.916, -14.558], [-7.493, 8.535, -14.625], [-0.142, 1.746, -14.609], [-6.207, 3.459, -14.424], [-4.813, 8.908, -14.467], [-3.505, 3.835, -14.353], [1.235, 7.163, -14.502], [-4.173, 6.442, -14.397], [-6.77, 6.104, -14.324], [-0.742, 4.444, -14.4], [-9.527, 5.624, -14.202], [-8.189, 11.068, -14.12], [-1.687, 2.749, -13.354], [-7.813, 4.462, -13.141], [-6.541, 9.993, -13.054], [-4.402, 4.91, -12.597], [-2.379, 5.86, -12.541], [2.484, 4.692, -12.52], [0.948, 3.043, -12.428], [-9.068, 7.675, -12.404], [-6.326, 7.915, -12.167], [-3.456, 8.254, -12.072], [0.376, 5.799, -12.16], [-4.881, 2.692, -11.966], [-1.15, 0.919, -11.994], [-6.351, 5.167, -11.588], [-9.244, 4.85, -11.349], [-8.124, 10.203, -11.351], [-1.806, 3.609, -11.293], [-3.071, 1.746, -11.074], [-11.369, 6.686, -10.677], [-4.821, 7.203, -10.594], [-3.92, 5.12, -10.156], [-1.496, 6.462, -10.13], [-7.815, 6.824, -9.992], [0.395, 3.854, -9.831], [-9.806, 8.605, -9.584], [-6.035, 3.502, -9.424], [1.263, 6.314, -9.369], [-6.077, 8.752, -9.309], [-8.502, 4.299, -9.172], [-8.045, 9.929, -9.085], [-2.531, 3.345, -8.712], [-10.338, 7.612, -7.516], [-4.205, 5.839, -7.488], [-2.158, 7.52, -7.393], [-6.194, 7.464, -7.369], [-12.292, 5.929, -7.306], [-2.027, 1.325, -7.285], [-0.174, 5.952, -7.179], [-8.36, 6.032, -7.13], [-6.262, 8.855, -5.218], [-6.262, 2.952, -5.218], [-10.436, 8.855, -5.218], [-2.087, 2.952, -5.218], [-8.349, 4.428, -5.218], [-4.174, 4.428, -5.218], [-8.349, 10.331, -5.218], [0.0, 4.428, -5.218], [-8.349, 5.904, -3.131], [-4.174, 5.904, -3.131], [-12.524, 5.904, -3.131], [0.0, 5.904, -3.131], [-6.262, 7.38, -3.131], [-2.087, 7.38, -3.131], [-10.436, 7.38, -3.131], [-2.087, 1.476, -3.131], [-6.262, 8.855, -1.044], [-6.262, 2.952, -1.044], [-10.436, 8.855, -1.044], [-2.087, 2.952, -1.044], [-8.349, 4.428, -1.044], [-4.174, 4.428, -1.044], [-8.349, 10.331, -1.044], [0.0, 4.428, -1.044], [-8.349, 5.904, 1.044], [-4.174, 5.904, 1.044], [-12.524, 5.904, 1.044], [0.0, 5.904, 1.044], [-6.262, 7.38, 1.044], [-2.087, 7.38, 1.044], [-10.436, 7.38, 1.044], [-2.087, 1.476, 1.044], [-6.262, 8.855, 3.131], [-6.262, 2.952, 3.131], [-10.436, 8.855, 3.131], [-2.087, 2.952, 3.131], [-8.349, 4.428, 3.131], [-4.174, 4.428, 3.131], [-8.349, 10.331, 3.131], [0.0, 4.428, 3.131], [-8.349, 5.904, 5.218], [-4.174, 5.904, 5.218], [-12.524, 5.904, 5.218], [0.0, 5.904, 5.218], [-6.262, 7.38, 5.218], [-2.087, 7.38, 5.218], [-10.436, 7.38, 5.218], [-2.087, 1.476, 5.218], [-6.25, 9.045, 7.201], [0.127, 4.426, 7.294], [-4.212, 4.25, 7.223], [-1.954, 2.943, 7.227], [-8.048, 4.498, 7.32], [-8.337, 10.464, 7.324], [-10.299, 8.69, 7.514], [-2.129, 8.469, 7.547], [-4.405, 6.293, 8.798], [-4.484, 8.89, 9.147], [-11.858, 6.291, 9.276], [-1.203, 5.106, 9.492], [-8.059, 5.731, 9.54], [-1.47, 1.843, 9.522], [-4.509, 3.417, 9.981], [-2.172, 7.388, 10.06], [-7.78, 8.971, 10.041], [-9.732, 7.842, 10.1], [0.786, 6.891, 10.222], [1.447, 4.258, 10.32], [-6.213, 10.427, 10.677], [-6.304, 7.466, 10.845], [-4.044, 8.009, 11.207], [-0.81, 3.135, 11.313], [-4.267, 5.672, 11.47], [-6.617, 3.789, 11.7], [-8.853, 10.023, 11.79], [-11.54, 6.798, 12.208], [-8.482, 6.041, 12.186], [-0.804, 6.092, 12.302], [-3.257, 3.079, 12.357], [2.298, 6.468, 12.363], [-9.515, 7.972, 12.474], [-6.253, 5.886, 12.611], [-6.848, 10.487, 12.869], [-1.135, 8.266, 12.943], [-4.957, 9.162, 12.969], [-2.816, 5.28, 13.128], [0.403, 3.067, 13.226], [-7.697, 8.432, 13.827], [-4.63, 6.552, 14.167], [-1.276, 4.177, 14.374], [-6.687, 3.415, 14.473], [1.452, 4.719, 14.343], [-9.826, 5.458, 14.568], [-0.691, 1.614, 14.571], [-10.393, 8.029, 14.542], [0.748, 7.265, 14.556], [-8.417, 10.925, 14.534], [-1.906, 6.774, 14.649], [-7.212, 5.949, 14.678], [-4.049, 3.941, 14.706], [-5.044, 8.759, 15.145], [-8.29, 4.458, 16.53], [-6.16, 7.35, 16.565], [-8.807, 7.017, 16.539], [-11.542, 6.516, 16.471], [-6.847, 9.842, 16.386], [-9.497, 9.51, 16.438], [0.396, 3.181, 16.464], [-2.278, 2.758, 16.438], [2.394, 6.106, 16.496], [-0.234, 5.688, 16.441], [-2.928, 5.291, 16.595], [-5.614, 4.864, 16.539], [-4.989, 2.338, 16.594], [-3.452, 7.799, 16.548], [-9.968, 5.475, 18.368], [-7.796, 8.47, 18.439], [-10.496, 8.021, 18.406], [-0.669, 1.698, 18.335], [-8.488, 10.981, 18.387], [1.378, 4.637, 18.381], [-1.306, 4.222, 18.395], [-3.935, 3.83, 18.492], [0.824, 7.194, 18.397], [-1.849, 6.751, 18.501], [-4.545, 6.343, 18.499], [-7.266, 5.892, 18.53], [-6.601, 3.395, 18.49], [-5.116, 8.885, 18.498], [-11.591, 6.477, 20.295], [-9.423, 9.531, 20.334], [0.326, 3.148, 20.242], [-2.287, 2.749, 20.355], [2.454, 6.12, 20.312], [-0.239, 5.693, 20.282], [-2.917, 5.283, 20.454], [-5.591, 4.872, 20.441], [-4.91, 2.352, 20.394], [-3.458, 7.823, 20.401], [-6.205, 7.374, 20.348], [-8.947, 6.911, 20.326], [-8.251, 4.443, 20.474], [-6.727, 9.943, 20.372]]}, "structure_relaxed_in_r2scan": {"lattice_angstrom": [[4.174, 5.904, 0.0], [-12.523, 5.904, 0.0], [-0.477, -0.039, 36.825]], "species": ["Rh", "Rh", "Rh", "Rh", "Rh", "Rh", "Rh", "Rh", "Rh", "Rh", "Rh", "Rh", "Rh", "Rh", "P", "P", "P", "P", "Rh", "P", "Rh", "In", "Rh", "Rh", "Rh", "Rh", "Rh", "Rh", "Rh", "Rh", "Rh", "P", "In", "P", "Rh", "In", "In", "In", "Rh", "In", "Rh", "Rh", "P", "P", "In", "P", "In", "P", "P", "In", "P", "In", "In", "In", "In", "In", "In", "P", "P", "P", "P", "In", "In", "In", "In", "P", "P", "P", "P", "In", "In", "In", "In", "P", "P", "P", "P", "In", "In", "In", "In", "P", "P", "P", "P", "In", "In", "In", "In", "P", "P", "P", "P", "In", "In", "In", "In", "P", "P", "P", "P", "In", "P", "P", "In", "P", "P", "In", "In", "In", "Rh", "In", "In", "In", "P", "In", "Rh", "P", "Rh", "Rh", "In", "Rh", "Rh", "P", "Rh", "Rh", "Rh", "Rh", "Rh", "Rh", "Rh", "Rh", "In", "P", "P", "P", "P", "Rh", "P", "P", "Rh", "Rh", "Rh", "Rh", "Rh", "Rh", "Rh", "Rh", "Rh", "Rh", "Rh", "Rh", "Rh", "P", "Rh", "Rh", "Rh", "Rh", "Rh", "Rh", "Rh", "Rh", "Rh", "Rh", "Rh", "Rh", "Rh", "Rh", "Rh", "Rh", "Rh", "Rh", "Rh", "Rh", "Rh", "Rh", "Rh", "Rh", "Rh", "Rh", "Rh", "Rh", "Rh", "Rh", "Rh", "Rh", "Rh", "Rh", "Rh", "Rh", "Rh", "Rh", "Rh", "Rh", "Rh", "Rh"], "cartesian_positions_angstrom": [[-10.104, 8.061, -14.727], [1.869, 4.652, -14.664], [-1.376, 6.899, -14.582], [-7.443, 8.523, -14.615], [-0.12, 1.751, -14.582], [-6.208, 3.436, -14.443], [-4.778, 8.879, -14.492], [-3.498, 3.833, -14.388], [1.258, 7.144, -14.476], [-4.136, 6.415, -14.49], [-6.755, 6.07, -14.404], [-0.724, 4.451, -14.364], [-9.491, 5.585, -14.261], [-8.136, 11.087, -14.236], [-1.692, 2.754, -13.378], [-7.795, 4.444, -13.169], [-6.542, 10.015, -13.079], [-4.349, 4.963, -12.636], [-2.387, 5.965, -12.543], [2.412, 4.714, -12.511], [0.961, 2.989, -12.437], [-8.98, 7.63, -12.437], [-6.251, 7.953, -12.182], [-3.406, 8.338, -11.945], [0.346, 5.789, -12.072], [-4.783, 2.769, -11.959], [-1.171, 0.934, -12.014], [-6.327, 5.242, -11.681], [-9.229, 4.846, -11.346], [-8.157, 10.214, -11.427], [-1.834, 3.648, -11.334], [-3.042, 1.76, -11.043], [-11.34, 6.687, -10.771], [-4.815, 7.253, -10.535], [-3.956, 5.139, -10.179], [-1.529, 6.508, -10.123], [-7.792, 6.775, -9.984], [0.426, 3.876, -9.879], [-9.773, 8.573, -9.593], [-6.095, 3.548, -9.521], [1.185, 6.345, -9.314], [-6.175, 8.771, -9.299], [-8.537, 4.294, -9.146], [-8.099, 10.001, -9.122], [-2.442, 3.436, -8.725], [-10.362, 7.61, -7.522], [-4.256, 5.831, -7.51], [-2.2, 7.519, -7.437], [-6.239, 7.477, -7.366], [-12.323, 5.946, -7.296], [-2.039, 1.368, -7.315], [-0.215, 5.974, -7.149], [-8.404, 6.042, -7.112], [-6.262, 8.855, -5.218], [-6.262, 2.952, -5.218], [-10.436, 8.855, -5.218], [-2.087, 2.952, -5.218], [-8.349, 4.428, -5.218], [-4.174, 4.428, -5.218], [-8.349, 10.331, -5.218], [0.0, 4.428, -5.218], [-8.349, 5.904, -3.131], [-4.174, 5.904, -3.131], [-12.524, 5.904, -3.131], [0.0, 5.904, -3.131], [-6.262, 7.38, -3.131], [-2.087, 7.38, -3.131], [-10.436, 7.38, -3.131], [-2.087, 1.476, -3.131], [-6.262, 8.855, -1.044], [-6.262, 2.952, -1.044], [-10.436, 8.855, -1.044], [-2.087, 2.952, -1.044], [-8.349, 4.428, -1.044], [-4.174, 4.428, -1.044], [-8.349, 10.331, -1.044], [0.0, 4.428, -1.044], [-8.349, 5.904, 1.044], [-4.174, 5.904, 1.044], [-12.524, 5.904, 1.044], [0.0, 5.904, 1.044], [-6.262, 7.38, 1.044], [-2.087, 7.38, 1.044], [-10.436, 7.38, 1.044], [-2.087, 1.476, 1.044], [-6.262, 8.855, 3.131], [-6.262, 2.952, 3.131], [-10.436, 8.855, 3.131], [-2.087, 2.952, 3.131], [-8.349, 4.428, 3.131], [-4.174, 4.428, 3.131], [-8.349, 10.331, 3.131], [0.0, 4.428, 3.131], [-8.349, 5.904, 5.218], [-4.174, 5.904, 5.218], [-12.524, 5.904, 5.218], [0.0, 5.904, 5.218], [-6.262, 7.38, 5.218], [-2.087, 7.38, 5.218], [-10.436, 7.38, 5.218], [-2.087, 1.476, 5.218], [-6.267, 9.055, 7.242], [0.15, 4.542, 7.4], [-4.256, 4.266, 7.187], [-1.921, 3.124, 7.098], [-8.083, 4.471, 7.299], [-8.373, 10.489, 7.358], [-10.355, 8.679, 7.519], [-2.103, 8.44, 7.562], [-4.386, 6.212, 8.826], [-4.406, 8.839, 9.123], [-11.957, 6.18, 9.426], [-1.375, 4.803, 9.974], [-8.281, 5.772, 9.442], [-1.732, 1.869, 9.323], [-4.45, 3.318, 10.06], [-2.109, 7.282, 10.052], [-7.889, 8.691, 10.155], [-9.943, 7.811, 10.143], [0.768, 6.797, 10.321], [1.51, 4.303, 10.242], [-6.322, 10.16, 10.645], [-6.223, 7.308, 10.759], [-3.936, 7.974, 11.178], [-0.373, 2.522, 11.042], [-4.181, 5.612, 11.474], [-6.454, 3.635, 11.832], [-8.909, 9.799, 11.917], [-11.423, 6.5, 12.406], [-8.438, 5.827, 12.083], [-0.763, 6.052, 12.405], [-2.917, 3.055, 12.347], [2.354, 6.336, 12.45], [-9.454, 7.718, 12.595], [-6.213, 5.794, 12.574], [-6.881, 10.219, 12.9], [-0.862, 8.244, 13.093], [-4.938, 9.048, 12.952], [-2.804, 5.284, 13.203], [0.227, 3.191, 13.155], [-7.78, 8.402, 14.071], [-4.625, 6.525, 14.17], [-1.305, 4.224, 14.528], [-6.66, 3.393, 14.559], [1.386, 4.692, 14.43], [-9.854, 5.417, 14.494], [-0.681, 1.68, 14.602], [-10.528, 8.047, 14.521], [0.754, 7.243, 14.586], [-8.439, 10.959, 14.538], [-1.921, 6.795, 14.696], [-7.212, 5.904, 14.609], [-4.054, 3.921, 14.641], [-5.072, 8.799, 15.164], [-8.29, 4.475, 16.508], [-6.211, 7.375, 16.497], [-8.869, 7.01, 16.491], [-11.57, 6.543, 16.468], [-6.837, 9.898, 16.451], [-9.51, 9.512, 16.441], [0.366, 3.197, 16.524], [-2.299, 2.756, 16.489], [2.408, 6.113, 16.521], [-0.24, 5.718, 16.51], [-2.938, 5.301, 16.62], [-5.6, 4.893, 16.513], [-5.011, 2.358, 16.606], [-3.501, 7.796, 16.549], [-9.958, 5.5, 18.393], [-7.847, 8.464, 18.415], [-10.52, 8.032, 18.422], [-0.684, 1.697, 18.389], [-8.476, 10.983, 18.415], [1.38, 4.656, 18.412], [-1.31, 4.221, 18.441], [-3.942, 3.836, 18.487], [0.813, 7.21, 18.433], [-1.863, 6.766, 18.516], [-4.565, 6.352, 18.489], [-7.274, 5.916, 18.494], [-6.626, 3.413, 18.461], [-5.161, 8.89, 18.464], [-11.593, 6.495, 20.322], [-9.459, 9.518, 20.344], [0.324, 3.159, 20.285], [-2.301, 2.767, 20.401], [2.448, 6.13, 20.343], [-0.252, 5.714, 20.327], [-2.936, 5.293, 20.435], [-5.623, 4.873, 20.409], [-4.944, 2.365, 20.394], [-3.475, 7.847, 20.394], [-6.215, 7.394, 20.343], [-8.936, 6.947, 20.34], [-8.29, 4.453, 20.428], [-6.783, 9.938, 20.328]]}}, {"contact_face": "(110)", "contact_strains_percent": [3.6, 3.6], "area_angstrom2": 98.6, "formula": "In52P54Rh86", "electron_barrier_eV": 0.42, "hole_barrier_eV": 0.92, "interface_energy_J_per_m2": -0.94, "rough_electron_barriers_at_the_semiconductors_upper_and_lower_faces_from_the_field_in_its_middle_eV": [0.32, 0.52], "k_mesh": [4, 2, 1], "largest_force_eV_per_angstrom": 0.054, "relaxation_settled": true, "thickest_mixed_layer_angstrom": 5.7, "contact_atoms": 86, "contact_atoms_over_3.6_angstrom_from_the_semiconductors": 26, "structure_from_the_learned_potential": {"lattice_angstrom": [[8.349, 0.0, 0.0], [0.0, 11.807, 0.0], [-0.425, 4.527, 38.026]], "species": ["Rh", "Rh", "Rh", "Rh", "Rh", "Rh", "Rh", "Rh", "Rh", "P", "Rh", "Rh", "Rh", "Rh", "Rh", "Rh", "Rh", "In", "P", "P", "P", "P", "Rh", "Rh", "Rh", "Rh", "Rh", "In", "Rh", "Rh", "In", "In", "Rh", "P", "Rh", "P", "P", "In", "P", "In", "In", "Rh", "In", "In", "In", "P", "P", "P", "In", "In", "P", "In", "In", "In", "In", "P", "P", "P", "P", "In", "In", "In", "In", "P", "P", "P", "P", "In", "In", "In", "In", "P", "P", "P", "P", "In", "In", "In", "In", "P", "P", "P", "P", "In", "In", "In", "In", "P", "P", "P", "P", "In", "In", "In", "In", "P", "P", "P", "P", "P", "In", "In", "In", "In", "P", "P", "P", "In", "P", "P", "P", "In", "In", "In", "P", "In", "In", "Rh", "In", "P", "P", "P", "In", "Rh", "In", "Rh", "In", "Rh", "P", "Rh", "Rh", "Rh", "Rh", "Rh", "Rh", "P", "P", "In", "In", "P", "Rh", "Rh", "Rh", "Rh", "Rh", "Rh", "P", "Rh", "Rh", "Rh", "Rh", "Rh", "Rh", "Rh", "Rh", "P", "Rh", "Rh", "Rh", "Rh", "Rh", "Rh", "Rh", "Rh", "Rh", "Rh", "Rh", "Rh", "Rh", "Rh", "Rh", "Rh", "Rh", "Rh", "Rh", "Rh", "Rh", "Rh", "Rh", "Rh", "Rh", "Rh", "Rh", "Rh", "Rh", "Rh", "Rh", "Rh", "Rh", "Rh", "Rh", "Rh"], "cartesian_positions_angstrom": [[2.492, 4.243, -15.063], [8.09, 4.25, -14.879], [5.386, 4.223, -14.938], [8.155, 0.377, -14.853], [2.537, 0.407, -14.872], [5.4, 0.387, -14.843], [8.226, 8.143, -14.73], [2.516, 8.097, -14.704], [5.337, 8.119, -14.681], [6.819, 9.609, -13.828], [3.918, 10.306, -13.493], [1.156, 2.348, -13.548], [3.929, 2.417, -13.507], [1.132, 6.037, -13.484], [6.755, 2.335, -13.446], [6.818, 6.16, -13.326], [3.968, 5.844, -13.319], [1.154, 10.346, -13.23], [3.9, 8.033, -12.842], [2.404, 4.145, -12.795], [4.568, 0.499, -12.64], [5.851, 4.252, -12.653], [6.726, 11.479, -12.531], [0.175, 8.048, -11.97], [5.833, 8.897, -11.896], [2.429, 0.522, -11.813], [2.661, 9.144, -11.254], [8.222, 1.516, -11.27], [4.122, 3.887, -11.197], [0.954, 3.912, -11.126], [2.151, 6.378, -10.961], [6.736, 6.569, -10.593], [4.916, 0.597, -10.402], [6.443, 10.742, -10.377], [0.412, 10.888, -10.262], [2.923, 11.065, -9.975], [4.374, 5.626, -9.736], [2.499, 2.358, -9.638], [7.964, 4.618, -9.417], [4.265, 8.435, -9.329], [5.953, 2.992, -9.375], [6.78, 8.928, -9.124], [0.995, 8.569, -9.171], [8.271, 11.584, -7.621], [4.028, 11.827, -7.341], [6.191, 1.416, -7.333], [6.46, 7.514, -7.298], [1.941, 1.481, -7.303], [0.087, 5.866, -7.251], [4.42, 5.912, -7.221], [2.225, 7.38, -7.256], [2.087, 2.952, -5.218], [2.087, 8.855, -5.218], [6.262, 2.952, -5.218], [6.262, 8.855, -5.218], [0.0, 10.331, -5.218], [0.0, 4.428, -5.218], [4.174, 10.331, -5.218], [4.174, 4.428, -5.218], [4.174, 5.904, -3.131], [4.174, 0.0, -3.131], [0.0, 5.904, -3.131], [0.0, 0.0, -3.131], [2.087, 1.476, -3.131], [2.087, 7.38, -3.131], [6.262, 1.476, -3.131], [6.262, 7.38, -3.131], [6.262, 8.855, -1.044], [6.262, 2.952, -1.044], [2.087, 8.855, -1.044], [2.087, 2.952, -1.044], [4.174, 4.428, -1.044], [4.174, 10.331, -1.044], [0.0, 4.428, -1.044], [0.0, 10.331, -1.044], [0.0, 0.0, 1.044], [0.0, 5.904, 1.044], [4.174, 0.0, 1.044], [4.174, 5.904, 1.044], [6.262, 7.38, 1.044], [6.262, 1.476, 1.044], [2.087, 7.38, 1.044], [2.087, 1.476, 1.044], [2.087, 2.952, 3.131], [2.087, 8.855, 3.131], [6.262, 2.952, 3.131], [6.262, 8.855, 3.131], [0.0, 10.331, 3.131], [0.0, 4.428, 3.131], [4.174, 10.331, 3.131], [4.174, 4.428, 3.131], [4.174, 5.904, 5.218], [4.174, 0.0, 5.218], [0.0, 5.904, 5.218], [0.0, 0.0, 5.218], [2.087, 1.476, 5.218], [2.087, 7.38, 5.218], [6.262, 1.476, 5.218], [6.262, 7.38, 5.218], [4.153, 4.356, 7.255], [6.297, 2.957, 7.274], [2.053, 8.901, 7.288], [6.233, 8.89, 7.311], [2.083, 2.896, 7.303], [8.329, 10.365, 7.317], [0.033, 4.409, 7.315], [4.156, 10.386, 7.365], [3.992, 5.881, 9.263], [6.148, 7.234, 9.24], [6.436, 1.473, 9.367], [1.878, 7.443, 9.36], [0.18, 11.761, 9.458], [4.321, 0.029, 9.508], [8.227, 5.719, 9.519], [2.209, 1.563, 9.504], [6.898, 3.153, 11.182], [1.773, 3.465, 11.329], [0.436, 7.996, 11.345], [3.053, 8.531, 11.446], [0.284, 10.254, 11.586], [3.875, 4.925, 11.651], [4.67, 10.429, 11.67], [6.107, 7.314, 11.801], [8.284, 5.218, 12.152], [2.547, 0.941, 12.661], [6.677, 9.831, 12.647], [6.567, 0.658, 12.893], [5.698, 4.753, 12.942], [1.297, 6.716, 13.028], [3.617, 6.608, 13.199], [0.319, 2.459, 13.432], [0.624, 11.12, 13.68], [4.256, 11.162, 13.839], [7.654, 7.566, 14.097], [4.572, 2.222, 14.21], [6.684, 3.124, 14.342], [5.57, 6.605, 14.498], [2.165, 4.071, 14.623], [2.462, 9.244, 14.757], [7.555, 9.709, 14.891], [5.162, 8.749, 15.027], [7.807, 4.885, 15.052], [2.07, 0.966, 15.324], [1.665, 6.718, 15.295], [7.61, 0.924, 15.408], [4.654, 4.759, 15.373], [5.145, 0.607, 15.676], [0.75, 10.667, 16.453], [6.351, 10.661, 16.569], [6.45, 6.78, 16.576], [6.218, 2.895, 16.574], [3.559, 10.886, 16.585], [0.718, 2.817, 16.65], [3.755, 6.856, 16.675], [3.419, 2.783, 16.722], [0.319, 6.767, 17.034], [7.775, 8.756, 17.924], [7.747, 4.783, 17.91], [7.684, 0.912, 18.012], [4.949, 8.826, 17.853], [4.912, 4.796, 17.968], [4.926, 0.957, 17.965], [2.193, 8.755, 17.748], [2.173, 4.859, 17.809], [2.073, 0.876, 17.983], [6.275, 6.79, 19.253], [6.289, 2.837, 19.279], [6.315, 10.794, 19.27], [3.563, 6.81, 19.208], [3.526, 2.867, 19.302], [3.531, 10.749, 19.221], [0.849, 6.768, 19.223], [0.727, 2.863, 19.254], [0.718, 10.731, 19.186], [4.922, 4.79, 20.563], [4.882, 0.898, 20.651], [4.937, 8.794, 20.466], [2.137, 4.834, 20.539], [2.16, 0.892, 20.613], [2.145, 8.755, 20.385], [7.685, 4.809, 20.568], [7.728, 0.907, 20.626], [7.688, 8.793, 20.53], [3.488, 2.891, 21.908], [3.519, 10.667, 21.85], [3.541, 6.828, 21.803], [0.813, 2.878, 21.897], [0.75, 10.725, 21.823], [0.679, 6.803, 21.858], [6.319, 2.895, 21.971], [6.306, 10.764, 21.88], [6.317, 6.813, 21.838]]}, "structure_relaxed_in_r2scan": {"lattice_angstrom": [[8.349, 0.0, 0.0], [0.0, 11.807, 0.0], [-0.416, 4.486, 38.046]], "species": ["Rh", "Rh", "Rh", "Rh", "Rh", "Rh", "Rh", "Rh", "Rh", "P", "Rh", "Rh", "Rh", "Rh", "Rh", "Rh", "Rh", "In", "P", "P", "P", "P", "Rh", "Rh", "Rh", "Rh", "Rh", "In", "Rh", "Rh", "In", "In", "Rh", "P", "Rh", "P", "P", "In", "P", "In", "In", "Rh", "In", "In", "In", "P", "P", "P", "In", "In", "P", "In", "In", "In", "In", "P", "P", "P", "P", "In", "In", "In", "In", "P", "P", "P", "P", "In", "In", "In", "In", "P", "P", "P", "P", "In", "In", "In", "In", "P", "P", "P", "P", "In", "In", "In", "In", "P", "P", "P", "P", "In", "In", "In", "In", "P", "P", "P", "P", "P", "In", "In", "In", "In", "P", "P", "P", "In", "P", "P", "P", "In", "In", "In", "P", "In", "In", "Rh", "In", "P", "P", "P", "In", "Rh", "In", "Rh", "In", "Rh", "P", "Rh", "Rh", "Rh", "Rh", "Rh", "Rh", "P", "P", "In", "In", "P", "Rh", "Rh", "Rh", "Rh", "Rh", "Rh", "P", "Rh", "Rh", "Rh", "Rh", "Rh", "Rh", "Rh", "Rh", "P", "Rh", "Rh", "Rh", "Rh", "Rh", "Rh", "Rh", "Rh", "Rh", "Rh", "Rh", "Rh", "Rh", "Rh", "Rh", "Rh", "Rh", "Rh", "Rh", "Rh", "Rh", "Rh", "Rh", "Rh", "Rh", "Rh", "Rh", "Rh", "Rh", "Rh", "Rh", "Rh", "Rh", "Rh", "Rh", "Rh"], "cartesian_positions_angstrom": [[2.496, 4.252, -15.055], [8.091, 4.251, -14.882], [5.374, 4.251, -14.945], [8.126, 0.396, -14.857], [2.528, 0.403, -14.876], [5.379, 0.41, -14.875], [8.188, 8.098, -14.754], [2.488, 8.121, -14.762], [5.314, 8.107, -14.694], [6.804, 9.565, -13.83], [3.929, 10.309, -13.531], [1.169, 2.342, -13.574], [3.909, 2.439, -13.524], [1.14, 6.074, -13.475], [6.728, 2.328, -13.488], [6.793, 6.159, -13.336], [3.952, 5.86, -13.322], [1.157, 10.358, -13.268], [3.808, 8.048, -12.883], [2.356, 4.156, -12.805], [4.593, 0.521, -12.688], [5.839, 4.243, -12.692], [6.723, 11.443, -12.554], [0.11, 8.094, -11.976], [5.758, 8.844, -11.902], [2.473, 0.548, -11.833], [2.645, 9.152, -11.254], [8.232, 1.468, -11.339], [4.101, 3.906, -11.23], [0.824, 3.919, -11.187], [2.063, 6.383, -10.95], [6.676, 6.537, -10.619], [4.936, 0.49, -10.437], [6.525, 10.709, -10.411], [0.483, 10.86, -10.255], [2.897, 11.085, -9.975], [4.28, 5.596, -9.717], [2.419, 2.398, -9.692], [7.888, 4.614, -9.415], [4.281, 8.41, -9.378], [5.904, 2.917, -9.426], [6.793, 8.902, -9.187], [1.01, 8.56, -9.141], [8.314, 11.606, -7.626], [4.061, 11.854, -7.343], [6.225, 1.43, -7.323], [6.451, 7.503, -7.309], [1.972, 1.512, -7.318], [0.058, 5.853, -7.244], [4.41, 5.92, -7.208], [2.206, 7.357, -7.239], [2.087, 2.952, -5.218], [2.087, 8.855, -5.218], [6.262, 2.952, -5.218], [6.262, 8.855, -5.218], [0.0, 10.331, -5.218], [0.0, 4.428, -5.218], [4.174, 10.331, -5.218], [4.174, 4.428, -5.218], [4.174, 5.904, -3.131], [4.174, 0.0, -3.131], [0.0, 5.904, -3.131], [0.0, 0.0, -3.131], [2.087, 1.476, -3.131], [2.087, 7.38, -3.131], [6.262, 1.476, -3.131], [6.262, 7.38, -3.131], [6.262, 8.855, -1.044], [6.262, 2.952, -1.044], [2.087, 8.855, -1.044], [2.087, 2.952, -1.044], [4.174, 4.428, -1.044], [4.174, 10.331, -1.044], [0.0, 4.428, -1.044], [0.0, 10.331, -1.044], [0.0, 0.0, 1.044], [0.0, 5.904, 1.044], [4.174, 0.0, 1.044], [4.174, 5.904, 1.044], [6.262, 7.38, 1.044], [6.262, 1.476, 1.044], [2.087, 7.38, 1.044], [2.087, 1.476, 1.044], [2.087, 2.952, 3.131], [2.087, 8.855, 3.131], [6.262, 2.952, 3.131], [6.262, 8.855, 3.131], [0.0, 10.331, 3.131], [0.0, 4.428, 3.131], [4.174, 10.331, 3.131], [4.174, 4.428, 3.131], [4.174, 5.904, 5.218], [4.174, 0.0, 5.218], [0.0, 5.904, 5.218], [0.0, 0.0, 5.218], [2.087, 1.476, 5.218], [2.087, 7.38, 5.218], [6.262, 1.476, 5.218], [6.262, 7.38, 5.218], [4.142, 4.354, 7.255], [6.306, 2.97, 7.277], [2.062, 8.929, 7.277], [6.226, 8.906, 7.308], [2.083, 2.879, 7.32], [8.327, 10.376, 7.314], [0.047, 4.415, 7.322], [4.16, 10.41, 7.362], [3.945, 5.918, 9.228], [6.114, 7.227, 9.196], [6.443, 1.487, 9.384], [1.86, 7.505, 9.366], [0.185, 11.777, 9.445], [4.319, 0.05, 9.501], [8.239, 5.77, 9.505], [2.205, 1.575, 9.564], [6.833, 3.163, 11.227], [1.716, 3.539, 11.37], [0.467, 7.993, 11.392], [3.071, 8.518, 11.502], [0.244, 10.266, 11.56], [3.837, 4.981, 11.609], [4.668, 10.43, 11.644], [6.124, 7.368, 11.757], [8.203, 5.249, 12.13], [2.511, 0.985, 12.639], [6.656, 9.88, 12.667], [6.579, 0.673, 12.878], [5.647, 4.821, 12.904], [1.251, 6.667, 13.074], [3.569, 6.601, 13.272], [0.338, 2.508, 13.514], [0.647, 11.079, 13.665], [4.202, 11.173, 13.812], [7.621, 7.6, 14.106], [4.594, 2.192, 14.187], [6.667, 3.167, 14.371], [5.554, 6.63, 14.509], [2.236, 4.117, 14.699], [2.47, 9.239, 14.762], [7.542, 9.742, 14.903], [5.189, 8.771, 15.047], [7.799, 4.928, 15.012], [2.124, 0.918, 15.3], [1.636, 6.746, 15.314], [7.585, 0.876, 15.382], [4.816, 4.689, 15.387], [5.096, 0.562, 15.674], [0.738, 10.664, 16.469], [6.346, 10.656, 16.617], [6.474, 6.769, 16.578], [6.256, 2.833, 16.616], [3.594, 10.798, 16.594], [0.718, 2.792, 16.585], [3.766, 6.802, 16.614], [3.465, 2.791, 16.722], [0.331, 6.705, 17.074], [7.762, 8.726, 17.932], [7.718, 4.747, 17.901], [7.682, 0.891, 17.999], [4.94, 8.778, 17.862], [4.897, 4.757, 17.965], [4.931, 0.907, 17.97], [2.162, 8.706, 17.74], [2.139, 4.843, 17.808], [2.103, 0.869, 17.954], [6.267, 6.774, 19.227], [6.306, 2.81, 19.306], [6.33, 10.742, 19.272], [3.568, 6.768, 19.176], [3.534, 2.82, 19.306], [3.523, 10.733, 19.226], [0.828, 6.741, 19.246], [0.727, 2.837, 19.232], [0.755, 10.698, 19.184], [4.911, 4.776, 20.565], [4.887, 0.867, 20.663], [4.938, 8.758, 20.458], [2.128, 4.801, 20.539], [2.165, 0.866, 20.585], [2.147, 8.72, 20.402], [7.697, 4.763, 20.576], [7.712, 0.874, 20.622], [7.705, 8.768, 20.548], [3.496, 2.882, 21.902], [3.526, 10.652, 21.854], [3.529, 6.816, 21.784], [0.801, 2.843, 21.915], [0.762, 10.704, 21.835], [0.685, 6.773, 21.866], [6.301, 2.854, 21.999], [6.299, 10.73, 21.88], [6.319, 6.778, 21.818]]}}, {"contact_face": "(110)", "contact_strains_percent": [3.6, 3.6], "area_angstrom2": 98.6, "formula": "In48P49Rh93", "electron_barrier_eV": 0.23, "hole_barrier_eV": 1.1, "interface_energy_J_per_m2": -0.89, "rough_electron_barriers_at_the_semiconductors_upper_and_lower_faces_from_the_field_in_its_middle_eV": [0.14, 0.32], "depth_of_the_deepest_atom_whose_bonding_differs_from_the_bulks_angstrom": 4.3, "k_mesh": [4, 2, 1], "largest_force_eV_per_angstrom": 0.098, "relaxation_settled": true, "thickest_mixed_layer_angstrom": 4.5, "contact_atoms": 93, "contact_atoms_over_3.6_angstrom_from_the_semiconductors": 35, "structure_from_the_learned_potential": {"lattice_angstrom": [[8.349, 0.0, 0.0], [0.0, 11.807, 0.0], [0.054, -1.236, 36.808]], "species": ["Rh", "Rh", "Rh", "Rh", "Rh", "Rh", "Rh", "Rh", "Rh", "Rh", "Rh", "Rh", "Rh", "Rh", "Rh", "Rh", "Rh", "Rh", "P", "P", "P", "P", "Rh", "In", "In", "Rh", "Rh", "Rh", "In", "Rh", "In", "Rh", "Rh", "In", "Rh", "Rh", "P", "P", "In", "In", "In", "Rh", "Rh", "P", "P", "P", "P", "P", "In", "In", "In", "P", "In", "In", "In", "In", "In", "P", "P", "P", "P", "In", "In", "In", "In", "P", "P", "P", "P", "In", "In", "In", "In", "P", "P", "P", "P", "In", "In", "In", "In", "P", "P", "P", "P", "In", "In", "In", "In", "P", "P", "P", "P", "In", "In", "In", "In", "P", "P", "P", "P", "P", "P", "In", "P", "In", "P", "In", "In", "In", "In", "P", "In", "P", "In", "P", "P", "Rh", "Rh", "Rh", "In", "Rh", "In", "Rh", "Rh", "In", "Rh", "Rh", "Rh", "Rh", "Rh", "P", "P", "P", "P", "In", "Rh", "P", "Rh", "Rh", "Rh", "Rh", "Rh", "Rh", "Rh", "Rh", "Rh", "Rh", "Rh", "Rh", "Rh", "Rh", "Rh", "Rh", "Rh", "Rh", "Rh", "Rh", "Rh", "Rh", "Rh", "Rh", "Rh", "Rh", "Rh", "Rh", "Rh", "Rh", "Rh", "Rh", "Rh", "Rh", "Rh", "Rh", "Rh", "Rh", "Rh", "Rh", "Rh", "Rh", "Rh", "Rh", "Rh", "Rh", "Rh", "Rh", "Rh", "Rh", "Rh", "Rh"], "cartesian_positions_angstrom": [[5.298, 3.967, -15.255], [4.257, 6.86, -15.14], [7.161, 10.647, -15.193], [6.21, 1.463, -15.114], [8.055, 7.967, -15.086], [1.657, 2.768, -14.986], [0.613, 5.413, -14.952], [2.402, 0.172, -14.792], [3.413, 9.309, -14.892], [4.045, 2.231, -13.746], [6.185, 5.883, -13.73], [7.592, 3.449, -13.748], [5.92, 8.808, -13.63], [-0.044, 0.748, -13.635], [1.957, 7.306, -13.678], [4.914, 11.49, -13.549], [3.35, 4.883, -13.575], [0.849, 9.877, -13.47], [2.946, 10.489, -12.982], [1.306, 4.18, -12.97], [6.964, 10.854, -12.932], [5.512, 3.941, -12.792], [1.871, 2.032, -12.331], [7.826, 7.152, -12.344], [4.265, 7.186, -12.185], [6.194, 1.81, -12.148], [4.608, 9.874, -11.293], [7.499, 9.636, -11.162], [4.014, 0.804, -11.054], [4.004, 3.575, -11.099], [1.572, 8.295, -11.088], [8.241, 3.554, -11.074], [1.908, 5.584, -11.089], [-0.019, 0.85, -10.85], [6.131, 5.402, -10.806], [1.997, 10.848, -10.783], [8.271, 5.412, -9.864], [4.011, 5.46, -9.794], [6.134, 8.032, -9.616], [6.107, 2.856, -9.558], [1.964, 2.882, -9.551], [6.423, 11.625, -9.272], [3.394, 7.857, -9.377], [0.138, 10.434, -9.319], [3.586, 10.118, -9.296], [6.095, 1.485, -7.419], [2.148, 7.505, -7.382], [2.017, 1.545, -7.345], [4.041, 11.74, -7.326], [0.128, 5.966, -7.306], [4.157, 5.96, -7.211], [6.315, 7.313, -7.196], [8.268, 0.102, -7.167], [2.087, 2.952, -5.218], [2.087, 8.855, -5.218], [6.262, 2.952, -5.218], [6.262, 8.855, -5.218], [0.0, 10.331, -5.218], [0.0, 4.428, -5.218], [4.174, 10.331, -5.218], [4.174, 4.428, -5.218], [4.174, 5.904, -3.131], [4.174, 0.0, -3.131], [0.0, 5.904, -3.131], [0.0, 0.0, -3.131], [2.087, 1.476, -3.131], [2.087, 7.38, -3.131], [6.262, 1.476, -3.131], [6.262, 7.38, -3.131], [6.262, 8.855, -1.044], [6.262, 2.952, -1.044], [2.087, 8.855, -1.044], [2.087, 2.952, -1.044], [4.174, 4.428, -1.044], [4.174, 10.331, -1.044], [0.0, 4.428, -1.044], [0.0, 10.331, -1.044], [0.0, 0.0, 1.044], [0.0, 5.904, 1.044], [4.174, 0.0, 1.044], [4.174, 5.904, 1.044], [6.262, 7.38, 1.044], [6.262, 1.476, 1.044], [2.087, 7.38, 1.044], [2.087, 1.476, 1.044], [2.087, 2.952, 3.131], [2.087, 8.855, 3.131], [6.262, 2.952, 3.131], [6.262, 8.855, 3.131], [0.0, 10.331, 3.131], [0.0, 4.428, 3.131], [4.174, 10.331, 3.131], [4.174, 4.428, 3.131], [4.174, 5.904, 5.218], [4.174, 0.0, 5.218], [0.0, 5.904, 5.218], [0.0, 0.0, 5.218], [2.087, 1.476, 5.218], [2.087, 7.38, 5.218], [6.262, 1.476, 5.218], [6.262, 7.38, 5.218], [4.052, 4.178, 7.044], [-0.062, 4.64, 7.476], [2.118, 8.855, 7.336], [8.441, 10.407, 7.358], [6.394, 8.852, 7.311], [4.269, 10.278, 7.289], [1.84, 2.867, 7.389], [6.352, 2.966, 7.233], [3.951, 6.017, 8.654], [0.565, 5.256, 10.318], [2.063, 7.489, 9.612], [8.74, 11.655, 9.617], [6.269, 7.319, 9.446], [4.45, 10.998, 9.714], [2.39, 1.939, 9.82], [6.294, 2.12, 9.675], [6.597, 5.02, 9.22], [4.243, 7.559, 10.739], [4.402, 2.03, 10.891], [7.106, 9.357, 11.024], [6.545, 0.309, 10.992], [2.123, 9.239, 11.66], [2.505, 0.145, 11.259], [1.938, 3.325, 11.536], [4.44, 4.644, 11.123], [2.162, 6.312, 12.171], [7.405, 3.04, 11.473], [4.739, 10.166, 12.293], [8.614, 11.084, 12.515], [6.58, 6.46, 11.685], [4.089, 0.718, 12.901], [7.952, 1.44, 12.928], [5.411, 7.982, 12.956], [2.743, 4.516, 13.395], [8.354, 6.983, 13.679], [1.692, 1.5, 13.722], [6.679, 4.558, 13.018], [5.191, 2.889, 13.568], [8.853, 4.14, 13.75], [3.368, 8.177, 13.841], [6.196, 0.242, 13.754], [7.042, 9.381, 13.809], [4.664, 5.674, 13.641], [2.539, 10.763, 13.944], [8.61, -0.447, 15.202], [7.609, 2.195, 15.117], [5.802, 7.493, 15.268], [4.826, 10.056, 15.23], [1.111, 8.876, 15.238], [3.04, 3.372, 15.245], [2.145, 6.116, 15.135], [3.978, 0.862, 15.202], [6.704, 4.875, 15.253], [8.113, 6.8, 16.515], [4.433, 5.481, 16.516], [8.993, 4.149, 16.509], [7.173, 9.455, 16.479], [3.426, 8.089, 16.523], [6.28, 0.218, 16.487], [2.562, 10.742, 16.575], [5.339, 2.819, 16.444], [1.608, 1.537, 16.5], [5.785, 7.458, 17.866], [2.064, 6.123, 17.781], [6.711, 4.824, 17.864], [4.845, 10.068, 17.841], [1.151, 8.756, 17.841], [3.931, 0.889, 17.847], [8.577, -0.389, 17.832], [2.98, 3.536, 17.852], [7.648, 2.194, 17.808], [3.454, 8.123, 19.163], [8.085, 6.808, 19.138], [4.392, 5.485, 19.109], [2.53, 10.694, 19.22], [7.173, 9.444, 19.056], [1.644, 1.557, 19.153], [6.256, 0.233, 19.114], [9.032, 4.171, 19.144], [5.317, 2.859, 19.034], [1.152, 8.743, 20.484], [5.783, 7.464, 20.498], [2.039, 6.154, 20.465], [8.605, -0.397, 20.48], [4.833, 10.056, 20.473], [7.712, 2.202, 20.422], [3.911, 0.792, 20.477], [6.695, 4.811, 20.491], [3.018, 3.548, 20.477]]}, "structure_relaxed_in_r2scan": {"lattice_angstrom": [[8.349, 0.0, 0.0], [0.0, 11.807, 0.0], [0.05, -1.233, 36.823]], "species": ["Rh", "Rh", "Rh", "Rh", "Rh", "Rh", "Rh", "Rh", "Rh", "Rh", "Rh", "Rh", "Rh", "Rh", "Rh", "Rh", "Rh", "Rh", "P", "P", "P", "P", "Rh", "In", "In", "Rh", "Rh", "Rh", "In", "Rh", "In", "Rh", "Rh", "In", "Rh", "Rh", "P", "P", "In", "In", "In", "Rh", "Rh", "P", "P", "P", "P", "P", "In", "In", "In", "P", "In", "In", "In", "In", "In", "P", "P", "P", "P", "In", "In", "In", "In", "P", "P", "P", "P", "In", "In", "In", "In", "P", "P", "P", "P", "In", "In", "In", "In", "P", "P", "P", "P", "In", "In", "In", "In", "P", "P", "P", "P", "In", "In", "In", "In", "P", "P", "P", "P", "P", "P", "In", "P", "In", "P", "In", "In", "In", "In", "P", "In", "P", "In", "P", "P", "Rh", "Rh", "Rh", "In", "Rh", "In", "Rh", "Rh", "In", "Rh", "Rh", "Rh", "Rh", "Rh", "P", "P", "P", "P", "In", "Rh", "P", "Rh", "Rh", "Rh", "Rh", "Rh", "Rh", "Rh", "Rh", "Rh", "Rh", "Rh", "Rh", "Rh", "Rh", "Rh", "Rh", "Rh", "Rh", "Rh", "Rh", "Rh", "Rh", "Rh", "Rh", "Rh", "Rh", "Rh", "Rh", "Rh", "Rh", "Rh", "Rh", "Rh", "Rh", "Rh", "Rh", "Rh", "Rh", "Rh", "Rh", "Rh", "Rh", "Rh", "Rh", "Rh", "Rh", "Rh", "Rh", "Rh", "Rh", "Rh", "Rh"], "cartesian_positions_angstrom": [[5.297, 3.946, -15.242], [4.262, 6.862, -15.163], [7.144, 10.631, -15.194], [6.216, 1.475, -15.114], [8.058, 7.966, -15.086], [1.627, 2.746, -15.003], [0.628, 5.413, -14.994], [2.407, 0.165, -14.84], [3.397, 9.316, -14.928], [4.02, 2.206, -13.773], [6.188, 5.886, -13.764], [7.609, 3.457, -13.801], [5.902, 8.771, -13.646], [-0.053, 0.73, -13.67], [1.964, 7.302, -13.697], [4.903, 11.441, -13.62], [3.377, 4.88, -13.588], [0.838, 9.868, -13.484], [2.932, 10.5, -13.0], [1.327, 4.166, -13.003], [6.953, 10.811, -12.947], [5.534, 3.952, -12.787], [1.865, 2.005, -12.36], [7.842, 7.106, -12.348], [4.26, 7.177, -12.19], [6.19, 1.788, -12.266], [4.608, 9.91, -11.316], [7.503, 9.615, -11.152], [4.044, 0.818, -11.08], [3.994, 3.559, -11.13], [1.581, 8.302, -11.123], [8.225, 3.54, -11.12], [1.871, 5.548, -11.117], [-0.053, 0.815, -10.892], [6.118, 5.382, -10.799], [2.032, 10.852, -10.77], [8.256, 5.362, -9.823], [3.995, 5.425, -9.758], [6.126, 7.995, -9.643], [6.114, 2.839, -9.627], [1.943, 2.871, -9.599], [6.478, 11.571, -9.188], [3.387, 7.876, -9.399], [0.139, 10.407, -9.325], [3.641, 10.118, -9.294], [6.085, 1.522, -7.452], [2.165, 7.522, -7.393], [2.018, 1.563, -7.362], [4.045, 11.754, -7.321], [0.136, 5.984, -7.296], [4.161, 5.951, -7.214], [6.314, 7.322, -7.195], [8.281, 0.118, -7.163], [2.087, 2.952, -5.218], [2.087, 8.855, -5.218], [6.262, 2.952, -5.218], [6.262, 8.855, -5.218], [0.0, 10.331, -5.218], [0.0, 4.428, -5.218], [4.174, 10.331, -5.218], [4.174, 4.428, -5.218], [4.174, 5.904, -3.131], [4.174, 0.0, -3.131], [0.0, 5.904, -3.131], [0.0, 0.0, -3.131], [2.087, 1.476, -3.131], [2.087, 7.38, -3.131], [6.262, 1.476, -3.131], [6.262, 7.38, -3.131], [6.262, 8.855, -1.044], [6.262, 2.952, -1.044], [2.087, 8.855, -1.044], [2.087, 2.952, -1.044], [4.174, 4.428, -1.044], [4.174, 10.331, -1.044], [0.0, 4.428, -1.044], [0.0, 10.331, -1.044], [0.0, 0.0, 1.044], [0.0, 5.904, 1.044], [4.174, 0.0, 1.044], [4.174, 5.904, 1.044], [6.262, 7.38, 1.044], [6.262, 1.476, 1.044], [2.087, 7.38, 1.044], [2.087, 1.476, 1.044], [2.087, 2.952, 3.131], [2.087, 8.855, 3.131], [6.262, 2.952, 3.131], [6.262, 8.855, 3.131], [0.0, 10.331, 3.131], [0.0, 4.428, 3.131], [4.174, 10.331, 3.131], [4.174, 4.428, 3.131], [4.174, 5.904, 5.218], [4.174, 0.0, 5.218], [0.0, 5.904, 5.218], [0.0, 0.0, 5.218], [2.087, 1.476, 5.218], [2.087, 7.38, 5.218], [6.262, 1.476, 5.218], [6.262, 7.38, 5.218], [4.005, 4.203, 7.06], [-0.13, 4.646, 7.468], [2.094, 8.858, 7.339], [8.434, 10.423, 7.368], [6.381, 8.879, 7.292], [4.236, 10.287, 7.314], [1.798, 2.884, 7.395], [6.284, 2.99, 7.234], [4.02, 6.09, 8.626], [0.58, 5.282, 10.36], [2.066, 7.491, 9.63], [8.736, 11.696, 9.636], [6.283, 7.477, 9.502], [4.464, 11.034, 9.745], [2.408, 1.954, 9.794], [6.284, 2.131, 9.648], [6.633, 5.209, 9.174], [4.244, 7.562, 10.768], [4.412, 2.038, 10.913], [7.128, 9.42, 11.042], [6.551, 0.356, 11.027], [2.139, 9.252, 11.648], [2.5, 0.176, 11.27], [1.946, 3.338, 11.516], [4.467, 4.636, 11.08], [2.206, 6.318, 12.211], [7.397, 3.101, 11.428], [4.746, 10.183, 12.328], [8.626, 11.098, 12.518], [6.568, 6.411, 11.708], [4.117, 0.704, 12.904], [7.955, 1.468, 12.884], [5.389, 7.958, 12.942], [2.692, 4.488, 13.4], [8.353, 6.961, 13.684], [1.687, 1.506, 13.728], [6.646, 4.538, 13.028], [5.25, 2.817, 13.612], [8.819, 4.104, 13.727], [3.369, 8.183, 13.854], [6.262, 0.206, 13.786], [7.035, 9.337, 13.792], [4.63, 5.609, 13.65], [2.533, 10.765, 13.939], [8.593, -0.47, 15.188], [7.645, 2.153, 15.127], [5.746, 7.474, 15.235], [4.82, 10.046, 15.203], [1.098, 8.85, 15.238], [3.067, 3.353, 15.233], [2.126, 6.123, 15.138], [3.988, 0.832, 15.188], [6.684, 4.821, 15.254], [8.097, 6.785, 16.514], [4.42, 5.48, 16.531], [8.998, 4.146, 16.488], [7.166, 9.432, 16.487], [3.413, 8.1, 16.524], [6.275, 0.207, 16.519], [2.543, 10.72, 16.56], [5.34, 2.794, 16.467], [1.614, 1.527, 16.506], [5.785, 7.445, 17.853], [2.055, 6.116, 17.778], [6.712, 4.824, 17.862], [4.841, 10.045, 17.82], [1.146, 8.736, 17.846], [3.925, 0.869, 17.846], [8.575, -0.398, 17.815], [2.969, 3.522, 17.839], [7.655, 2.181, 17.8], [3.443, 8.128, 19.176], [8.095, 6.795, 19.158], [4.375, 5.472, 19.107], [2.527, 10.685, 19.208], [7.175, 9.42, 19.062], [1.638, 1.545, 19.162], [6.255, 0.217, 19.129], [9.028, 4.16, 19.137], [5.312, 2.831, 19.045], [1.134, 8.744, 20.482], [5.777, 7.468, 20.482], [2.039, 6.144, 20.464], [8.588, -0.412, 20.458], [4.84, 10.066, 20.454], [7.693, 2.21, 20.387], [3.894, 0.812, 20.465], [6.683, 4.791, 20.469], [3.013, 3.548, 20.465]]}}], "notes_on_the_results": {"notes": ["in cells 1 and 2 the two interfaces together are rich in the semiconductor's anions, as the search could choose among a face's endings and add atoms; a real contact with fewer to draw on could have another barrier", "in all of its cells the two crystals have mixed, so the interface isn't abrupt: the barrier there is that of the mixed layer found, and not of the contact's own crystal and face, and the interface energy includes the heat of that reaction, as far as this thin cell and short search let it go", "the search could add or remove atoms at the chemical potentials given, as if from a reservoir, and the interface energy includes what that gained; had the two crystals been their only source, with pure elements left over, the same cells would give −1.13 J/m², or less if those elements reacted in turn"]}, "run_times": ["structure search with the learned potential PET-MAD, 8 runs (137 to 220 atoms): 834 to 1,459 s each on 16 vCPUs (AMD EPYC, Intel Xeon).", "r²SCAN relaxation in our DFT code, 4 runs (149 to 196 atoms): 792 to 1,911 s each on 16 vCPUs (Intel Xeon).", "r²SCAN single point in our DFT code (149 atoms): 1,854 s on 16 vCPUs (Intel Xeon).", "r²SCAN single point in our DFT code, 3 runs (190 to 196 atoms): 139 to 249 s each on 60 vCPUs (AMD EPYC)."]}